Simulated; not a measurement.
{"formula": "Hg3SiSe2F6", "space_group": "P-3m1", "property": "effective masses", "method": {"name": "r²SCAN+rVV10 without spin–orbit coupling or phonons, as the bare bands' conductivity masses, averaged over each edge's carriers at 300 K", "program": "The DFT code and BoltzTraP2 26.3.1", "known_error": "In our tests against HSE06 with spin–orbit coupling, r²SCAN's mean masses were 8% off for the electrons of 12 semiconductors and 13% off for the holes of nine, which were mostly too light."}, "notes": ["A carrier's mass is the harmonic mean over directions.", "The distance to the next band is the least at one k-point, among the states within 0.1 eV of the edge.", "Spin–orbit coupling on its heavy atoms can change the masses markedly.", "Coordinates of k are in the reciprocal axes of the conventional cell.", "The remaining notes are on the crystal's structure and ground state.", "The gap of a halide in r²SCAN+rVV10 is typically 25 to 35% too narrow, by our tests."], "caution": "Some of these results are doubtful; see the notes after them.", "values": {"electron_mass_mₑ": 0.71, "electron_masses_by_direction_mₑ": {"in the ab plane": 0.59, "along c": 1.2}, "electron_density_of_states_mass_mₑ": 0.92, "effective_density_of_conduction_states_at_300_K_per_cm3": 2.2e+19, "conduction_bottom_at": "Γ", "distance_to_the_next_conduction_band_eV": 1.29, "hole_mass_mₑ": 2.9, "hole_masses_by_direction_mₑ": {"in the ab plane": 2.2, "along c": 7.9}, "hole_density_of_states_mass_mₑ": 9.9, "effective_density_of_valence_states_at_300_K_per_cm3": 7.8e+20, "valence_top_at": "near k = (0, 0.48, 0.26)", "distance_to_the_next_valence_band_eV": 0.0}, "structure": {"cell": {"a": 7.387, "c": 4.465}, "sites": [["Hg", "3e", 0.5, 0, 0], ["Si", "1b", 0, 0, 0.5], ["Se", "2d", "1/3", "2/3", 0.282], ["F", "6i", 0.109, 0.891, 0.2837]], "relaxed_in": "r²SCAN+rVV10", "starting_structure": "a calculated one, made by putting other elements into a structure from the Materials Project or the Crystallography Open Database and relaxing it with the learned potential PET-OMat"}, "ground_state": {"method": "r²SCAN+rVV10", "program": "dft", "energy_above_hull_meV_per_atom": 84, "magnetic_order": "none"}, "notes_on_the_results": {"notes": ["HSE06 puts the valence top at M, so the holes' masses may differ from these.", "The remaining notes are on the crystal's structure and ground state.", "The crystal lies 84 meV per atom above another structure of this formula, one from our own calculations in space group P-3m1 too but with its atoms arranged differently."]}, "run_times": {"this_property": ["r²SCAN+rVV10 single point with band energies, 2 runs (12 atoms, 45 k-points): 7 s (bands at 2 k-points) and 11 s (bands at 31 k-points) on 4 vCPUs.", "r²SCAN+rVV10 single point with band energies, 5 runs (12 atoms, 45 k-points): from 7 s (bands at 124 k-points) to 15 s (bands at 211 k-points) on 16 vCPUs, summing to 54 s.", "BoltzTraP2, band interpolation and Boltzmann transport (12 atoms, 7 bands, 586 irreducible k-points): 15 s on 4 vCPUs (Intel Xeon).", "Together these used 17 vCPU-minutes."]}}